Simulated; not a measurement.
{"formula": "C12H12NO2P", "space_group": "P2_1", "property": "electric field gradients and quadrupole couplings", "method": {"name": "r²SCAN+rVV10", "program": "dft", "known_error": "In our tests on 74 crystals, 83 quadrupole couplings of various elements lay typically 10% from the measured ones, and within 25% four times in five, though small ones can be far off."}, "notes": ["The gradients are for atoms at rest. Vzz is the tensor's principal value of largest size. A coupling is the size of eQVzz/h, for the isotope's tabulated quadrupole moment Q (Stone, IAEA, INDC(NDS)-0833, 2021). A site's number counts its element's sites in the structure's order.", "Our tests had no ²H, and no ¹⁴N in a molecule. Where water or a CH₃, NH₃ or NH₄ group turns, a measured coupling is an average, and can be far smaller.", "The remaining notes are on the crystal's structure and ground state.", "In a crystal of molecules, the gap in r²SCAN+rVV10 was typically 35 to 45% narrower than by G₀W₀ in our tests."], "caution": "Some of these results are doubtful; see the notes after them.", "structure": {"cell": {"a": 8.435, "b": 5.668, "c": 11.715, "beta": 104.42}, "sites": [["C", "2a", 0.0273, 0, 0.1985], ["C", "2a", 0.0466, 0.7073, 0.8524], ["C", "2a", 0.0454, 0.3801, 0.1096], ["C", "2a", 0.1853, 0.637, 0.4928], ["C", "2a", 0.1934, 0.9647, 0.2105], ["C", "2a", 0.211, 0.4265, 0.4391], ["C", "2a", 0.2123, 0.3466, 0.122], ["C", "2a", 0.2743, 0.6859, 0.6071], ["C", "2a", 0.2866, 0.138, 0.1723], ["C", "2a", 0.3243, 0.2633, 0.5003], ["C", "2a", 0.3884, 0.5232, 0.6686], ["C", "2a", 0.4121, 0.3102, 0.6149], ["H", "2a", -0.0129, 0.5407, 0.0694], ["H", "2a", 0.0467, 0.3658, 0.7737], ["H", "2a", 0.0958, 0.7636, 0.4462], ["H", "2a", 0.1767, 0.7324, 0.8625], ["H", "2a", 0.1417, 0.3874, 0.3501], ["H", "2a", 0.2501, 0.8016, 0.2485], ["H", "2a", 0.2546, 0.8493, 0.6497], ["H", "2a", 0.2854, 0.4792, 0.0921], ["H", "2a", 0.3561, 0.0866, 0.8572], ["H", "2a", 0.3432, 0.0982, 0.4589], ["H", "2a", 0.4411, 0.85, 0.0232], ["H", "2a", 0.4968, 0.1795, 0.6632], ["P", "2a", 0.4991, 0.5961, 0.816], ["O", "2a", 0.3412, 0.2515, 0.8786], ["O", "2a", 0.4246, 0.8091, 0.8579], ["N", "2a", 0.4977, 0.8424, 0.1115]], "relaxed_in": "r²SCAN+rVV10", "starting_structure": "a measured one from the Crystallography Open Database"}, "values": {"sites": {"C1": {"Vzz_1e21_V_per_m2": 3.13, "asymmetry": 0.07}, "C2": {"Vzz_1e21_V_per_m2": 3.71, "asymmetry": 0.09}, "C3": {"Vzz_1e21_V_per_m2": 3.11, "asymmetry": 0.08}, "C4": {"Vzz_1e21_V_per_m2": 3.01, "asymmetry": 0.13}, "C5": {"Vzz_1e21_V_per_m2": 3.12, "asymmetry": 0.16}, "C6": {"Vzz_1e21_V_per_m2": 3.45, "asymmetry": 0.03}, "C7": {"Vzz_1e21_V_per_m2": 3.48, "asymmetry": 0.16}, "C8": {"Vzz_1e21_V_per_m2": 3.27, "asymmetry": 0.11}, "C9": {"Vzz_1e21_V_per_m2": 2.05, "asymmetry": 0.58}, "C10": {"Vzz_1e21_V_per_m2": 3.14, "asymmetry": 0.06}, "C11": {"Vzz_1e21_V_per_m2": 2.12, "asymmetry": 0.5}, "C12": {"Vzz_1e21_V_per_m2": 3.08, "asymmetry": 0.14}, "H1": {"Vzz_1e21_V_per_m2": 2.83, "asymmetry": 0.06, "isotope": "2H", "quadrupole_coupling_size_MHz": 0.196, "highest_NQR_line_MHz": 0.15}, "H2": {"Vzz_1e21_V_per_m2": 2.86, "asymmetry": 0.05, "isotope": "2H", "quadrupole_coupling_size_MHz": 0.198, "highest_NQR_line_MHz": 0.151}, "H3": {"Vzz_1e21_V_per_m2": 2.86, "asymmetry": 0.06, "isotope": "2H", "quadrupole_coupling_size_MHz": 0.198, "highest_NQR_line_MHz": 0.151}, "H4": {"Vzz_1e21_V_per_m2": 2.73, "asymmetry": 0.05, "isotope": "2H", "quadrupole_coupling_size_MHz": 0.189, "highest_NQR_line_MHz": 0.144}, "H5": {"Vzz_1e21_V_per_m2": 2.84, "asymmetry": 0.05, "isotope": "2H", "quadrupole_coupling_size_MHz": 0.196, "highest_NQR_line_MHz": 0.15}, "H6": {"Vzz_1e21_V_per_m2": 2.88, "asymmetry": 0.07, "isotope": "2H", "quadrupole_coupling_size_MHz": 0.199, "highest_NQR_line_MHz": 0.152}, "H7": {"Vzz_1e21_V_per_m2": 2.86, "asymmetry": 0.05, "isotope": "2H", "quadrupole_coupling_size_MHz": 0.197, "highest_NQR_line_MHz": 0.151}, "H8": {"Vzz_1e21_V_per_m2": 2.81, "asymmetry": 0.06, "isotope": "2H", "quadrupole_coupling_size_MHz": 0.194, "highest_NQR_line_MHz": 0.148}, "H9": {"Vzz_1e21_V_per_m2": 3.2, "asymmetry": 0.21, "isotope": "2H", "quadrupole_coupling_size_MHz": 0.221, "highest_NQR_line_MHz": 0.177}, "H10": {"Vzz_1e21_V_per_m2": 2.87, "asymmetry": 0.06, "isotope": "2H", "quadrupole_coupling_size_MHz": 0.198, "highest_NQR_line_MHz": 0.151}, "H11": {"Vzz_1e21_V_per_m2": 3.06, "asymmetry": 0.19, "isotope": "2H", "quadrupole_coupling_size_MHz": 0.211, "highest_NQR_line_MHz": 0.169}, "H12": {"Vzz_1e21_V_per_m2": 2.85, "asymmetry": 0.06, "isotope": "2H", "quadrupole_coupling_size_MHz": 0.197, "highest_NQR_line_MHz": 0.151}, "P": {"Vzz_1e21_V_per_m2": 2.34, "asymmetry": 0.62}, "O1": {"Vzz_1e21_V_per_m2": 23.8, "asymmetry": 0.77, "isotope": "17O", "quadrupole_coupling_size_MHz": 14.8, "highest_NQR_line_MHz": 4.05}, "O2": {"Vzz_1e21_V_per_m2": 8.4, "asymmetry": 0.31, "isotope": "17O", "quadrupole_coupling_size_MHz": 5.2, "highest_NQR_line_MHz": 1.53}, "N": {"Vzz_1e21_V_per_m2": -11.8, "asymmetry": 0.98, "isotope": "14N", "quadrupole_coupling_size_MHz": 5.85, "highest_NQR_line_MHz": 5.82}}}, "ground_state": {"method": "r²SCAN+rVV10", "program": "dft", "energy_above_hull_meV_per_atom": 250, "magnetic_order": "none"}, "notes_on_the_results": {"notes": ["By Löwdin's projections, N's p orbital along the axis of Vzz holds 1.74 electrons, and the two across it 1.15 each on average. These counts move charge from anions to cations, so they compare only between sites with like neighbours, and to about 0.03 electron. In our tests such counts followed large changes of a gradient, but not always those of about 10%.", "Where the asymmetry is near 1, Vzz's sign and axis say little."]}, "run_times": {"this_property": ["r²SCAN+rVV10 single point with electric field gradients (56 atoms, 80 k-points): 44 s on 16 vCPUs (Intel Xeon).", "r²SCAN+rVV10 single point (56 atoms, 80 k-points): 43 s on 16 vCPUs (AMD EPYC).", "Together these used 23 vCPU-minutes."]}}